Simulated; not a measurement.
{"formula": "Tl2PbCuF6", "space_group": "P-1", "property": "Bader charges", "method": {"name": "r²SCAN+U (U = 3 eV on Cu), with Bader's analysis of the density", "program": "our DFT code", "known_error": "In our tests on over 100 crystals, our DFT code's and VASP's mean charges of an element differed by 0.01 e in the median, and by about 0.3 e at most, in perchlorates, where our DFT code's match a calculation with all the electrons."}, "notes": ["A Bader charge is not an oxidation state: in a salt it's usually smaller, and in an alloy it also counts how the atoms share the space.", "Our own script averages the atoms' charges, and gives any maximum of the density on a bond between two like atoms of a non-metal or metalloid to those atoms.", "The values leave out spin–orbit coupling.", "The remaining notes are on the crystal's structure and ground state.", "In our tests on five chlorides and bromides, the gap in r²SCAN with a U was up to 1.5 eV too narrow. We have tested no fluoride, whose gap may be several eV too narrow.", "r²SCAN+U can choose the wrong magnetic order, or give one to a crystal that really has none.", "Where Cu is beyond divalent, the gap and the moments can be false: r²SCAN with a U gave both to LaCuO₃, whose films are paramagnetic metals (Wang et al., arXiv:2504.07369, 2025)."], "structure": {"cell": {"a": 6.075, "b": 6.038, "c": 6.159, "alpha": 116.2, "beta": 118.52, "gamma": 90.16}, "sites": [["Tl", "2i", 0.2595, 0.7321, 0.5024], ["Pb", "1a", 0, 0, 0], ["Cu", "1e", 0.5, 0.5, 0], ["F", "2i", 0.2202, 0.6598, 0.9742], ["F", "2i", 0.3028, 0.2949, 0.5079], ["F", "2i", 0.3234, 0.2222, 0.9831]], "relaxed_in": "r²SCAN+U (U = 3 eV on Cu)", "starting_structure": "a calculated one from the Alexandria database"}, "values": {"mean_charges_e": {"Tl": 0.87, "Pb": 1.59, "Cu": 1.43, "F": -0.79}, "mean_basin_volumes_Å3": {"Tl": 28.0, "Pb": 20.5, "Cu": 9.1, "F": 14.3}}, "ground_state": {"method": "r²SCAN+U", "program": "our DFT code", "energy_above_hull_meV_per_atom": 45, "magnetic_order": "antiferromagnetic"}, "run_times": {"this_property": ["Our DFT code, r²SCAN+U single point with Bader charges (20 atoms, 108 k-points, spin-polarised): 40 s on 16 vCPUs (Intel Xeon)."]}}